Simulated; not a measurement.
{"formula": "ZnNi2O4", "space_group": "Cm", "property": "electric field gradients and quadrupole couplings", "method": {"name": "r²SCAN+U (U = 2.4 eV on Ni)", "program": "our DFT code", "known_error": "In our tests on 74 crystals, none a known magnet or with a U, 83 quadrupole couplings lay typically 10% from the measured ones, but small ones can be far off, and in four salts with nearly degenerate d orbitals Fe's Mössbauer splittings were mostly 1.6 to 3 times too large."}, "notes": ["The gradients are for atoms at rest. Vzz is the tensor's principal value of largest size. A coupling is the size of eQVzz/h, for the isotope's tabulated quadrupole moment Q (Stone, IAEA, INDC(NDS)-0833, 2021). A site's number counts its element's sites in the structure's order.", "The gradients are those of the magnetic state, whose order, uneven filling of the orbitals or slight distortion can give a site a gradient or an asymmetry that the structure's symmetry forbids. Where it makes a site's atoms differ, the largest is given. An NQR line leaves out the hyperfine field of that order, which would split it.", "The remaining notes are on the crystal's structure and ground state.", "In our tests on oxides of divalent Mn or Ni, the gap in r²SCAN with a U was mostly too narrow, by up to 1.8 eV.", "r²SCAN+U can choose the wrong magnetic order, or give one to a crystal that really has none.", "With a U, an order of the d orbitals can distort a crystal far more than it really does."], "caution": "Some of these results are doubtful; see the notes after them.", "structure": {"cell": {"a": 10.026, "b": 5.784, "c": 14.337, "beta": 90.94}, "sites": [["Zn", "2a", 0, 0, 0], ["Zn", "2a", 0.0044, 0, 0.6166], ["Zn", "2a", 0.0142, 0, 0.2361], ["Zn", "2a", 0.3312, 0, 0.666], ["Zn", "2a", 0.6644, 0, 0.3338], ["Zn", "2a", 0.6727, 0, 0.9516], ["Ni", "2a", 0.1714, 0, 0.4496], ["Ni", "2a", 0.3392, 0, 0.2844], ["Ni", "2a", 0.3441, 0, 0.9043], ["Ni", "2a", 0.5077, 0, 0.1195], ["Ni", "2a", 0.6755, 0, 0.5702], ["Ni", "2a", 0.8398, 0, 0.7846], ["Ni", "4b", 0.0886, 0.2501, 0.7844], ["Ni", "4b", 0.2575, 0.2501, 0.119], ["Ni", "4b", 0.4204, 0.25, 0.45], ["O", "2a", 0.0176, 0, 0.3721], ["O", "2a", 0.153, 0, 0.7148], ["O", "2a", 0.1935, 0, 0.1876], ["O", "2a", 0.3245, 0, 0.5288], ["O", "2a", 0.3571, 0, 0.0399], ["O", "2a", 0.4848, 0, 0.3808], ["O", "2a", 0.5228, 0, 0.8546], ["O", "2a", 0.6611, 0, 0.1973], ["O", "2a", 0.6886, 0, 0.7058], ["O", "2a", 0.8221, 0, 0.05], ["O", "2a", 0.8538, 0, 0.5198], ["O", "2a", 0.9934, 0, 0.8635], ["O", "4b", 0.0847, 0.2288, 0.5202], ["O", "4b", 0.095, 0.273, 0.048], ["O", "4b", 0.2526, 0.2715, 0.8549], ["O", "4b", 0.2589, 0.2237, 0.3776], ["O", "4b", 0.4194, 0.2239, 0.1908], ["O", "4b", 0.4266, 0.2731, 0.7131]], "relaxed_in": "r²SCAN+U (U = 2.4 eV on Ni)", "starting_structure": "a calculated one from the Materials Project"}, "values": {"sites": {"Zn1": {"Vzz_1e21_V_per_m2": -1.91, "asymmetry": 0.13, "Vzz_axis": "towards a neighbouring O", "isotope": "67Zn", "quadrupole_coupling_size_MHz": 5.65, "highest_NQR_line_MHz": 1.69}, "Zn2": {"Vzz_1e21_V_per_m2": -3.57, "asymmetry": 0.6, "Vzz_axis": "at 35° to its shortest bond (to O)", "isotope": "67Zn", "quadrupole_coupling_size_MHz": 10.5, "highest_NQR_line_MHz": 2.98}, "Zn3": {"Vzz_1e21_V_per_m2": -1.68, "asymmetry": 0.12, "Vzz_axis": "along c (towards a neighbouring O)", "isotope": "67Zn", "quadrupole_coupling_size_MHz": 4.97, "highest_NQR_line_MHz": 1.49}, "Zn4": {"Vzz_1e21_V_per_m2": -1.5, "asymmetry": 0.35, "Vzz_axis": "towards a neighbouring O", "isotope": "67Zn", "quadrupole_coupling_size_MHz": 4.43, "highest_NQR_line_MHz": 1.3}, "Zn5": {"Vzz_1e21_V_per_m2": -0.97, "asymmetry": 0.19, "Vzz_axis": "along c (towards a neighbouring O)", "isotope": "67Zn", "quadrupole_coupling_size_MHz": 2.87, "highest_NQR_line_MHz": 0.854}, "Zn6": {"Vzz_1e21_V_per_m2": -3.59, "asymmetry": 0.58, "Vzz_axis": "at 36° to its shortest bond (to O)", "isotope": "67Zn", "quadrupole_coupling_size_MHz": 10.6, "highest_NQR_line_MHz": 3.0}, "Ni1": {"Vzz_1e21_V_per_m2": -0.56, "asymmetry": 0.34, "isotope": "61Ni", "quadrupole_coupling_size_MHz": 2.21, "highest_NQR_line_MHz": 1.13}, "Ni2": {"Vzz_1e21_V_per_m2": -2.47, "asymmetry": 0.38, "isotope": "61Ni", "quadrupole_coupling_size_MHz": 9.67, "highest_NQR_line_MHz": 4.95}, "Ni3": {"Vzz_1e21_V_per_m2": 3.63, "asymmetry": 0.85, "isotope": "61Ni", "quadrupole_coupling_size_MHz": 14.2, "highest_NQR_line_MHz": 7.91}, "Ni4": {"Vzz_1e21_V_per_m2": -0.7, "asymmetry": 0.58, "isotope": "61Ni", "quadrupole_coupling_size_MHz": 2.76, "highest_NQR_line_MHz": 1.45}, "Ni5": {"Vzz_1e21_V_per_m2": 3.76, "asymmetry": 0.81, "isotope": "61Ni", "quadrupole_coupling_size_MHz": 14.7, "highest_NQR_line_MHz": 8.13}, "Ni6": {"Vzz_1e21_V_per_m2": -0.33, "asymmetry": 0.87, "isotope": "61Ni", "quadrupole_coupling_size_MHz": 1.31, "highest_NQR_line_MHz": 0.731}, "Ni7": {"Vzz_1e21_V_per_m2": -3.71, "asymmetry": 0.07, "isotope": "61Ni", "quadrupole_coupling_size_MHz": 14.5, "highest_NQR_line_MHz": 7.26}, "Ni8": {"Vzz_1e21_V_per_m2": -4.07, "asymmetry": 0.23, "isotope": "61Ni", "quadrupole_coupling_size_MHz": 15.9, "highest_NQR_line_MHz": 8.04}, "Ni9": {"Vzz_1e21_V_per_m2": -4.13, "asymmetry": 0.23, "isotope": "61Ni", "quadrupole_coupling_size_MHz": 16.2, "highest_NQR_line_MHz": 8.15}, "O1": {"Vzz_1e21_V_per_m2": 8.52, "asymmetry": 0.52, "isotope": "17O", "quadrupole_coupling_size_MHz": 5.27, "highest_NQR_line_MHz": 1.51}, "O2": {"Vzz_1e21_V_per_m2": -7.71, "asymmetry": 0.23, "isotope": "17O", "quadrupole_coupling_size_MHz": 4.77, "highest_NQR_line_MHz": 1.42}, "O3": {"Vzz_1e21_V_per_m2": -7.06, "asymmetry": 0.22, "isotope": "17O", "quadrupole_coupling_size_MHz": 4.37, "highest_NQR_line_MHz": 1.3}, "O4": {"Vzz_1e21_V_per_m2": 8.63, "asymmetry": 0.5, "isotope": "17O", "quadrupole_coupling_size_MHz": 5.34, "highest_NQR_line_MHz": 1.53}, "O5": {"Vzz_1e21_V_per_m2": 8.48, "asymmetry": 0.3, "isotope": "17O", "quadrupole_coupling_size_MHz": 5.25, "highest_NQR_line_MHz": 1.55}, "O6": {"Vzz_1e21_V_per_m2": -6.8, "asymmetry": 0.29, "isotope": "17O", "quadrupole_coupling_size_MHz": 4.21, "highest_NQR_line_MHz": 1.24}, "O7": {"Vzz_1e21_V_per_m2": -6.61, "asymmetry": 0.19, "isotope": "17O", "quadrupole_coupling_size_MHz": 4.09, "highest_NQR_line_MHz": 1.22}, "O8": {"Vzz_1e21_V_per_m2": 8.45, "asymmetry": 0.5, "isotope": "17O", "quadrupole_coupling_size_MHz": 5.23, "highest_NQR_line_MHz": 1.5}, "O9": {"Vzz_1e21_V_per_m2": 8.75, "asymmetry": 0.28, "isotope": "17O", "quadrupole_coupling_size_MHz": 5.41, "highest_NQR_line_MHz": 1.6}, "O10": {"Vzz_1e21_V_per_m2": -7.63, "asymmetry": 0.15, "isotope": "17O", "quadrupole_coupling_size_MHz": 4.72, "highest_NQR_line_MHz": 1.41}, "O11": {"Vzz_1e21_V_per_m2": -6.47, "asymmetry": 0.2, "isotope": "17O", "quadrupole_coupling_size_MHz": 4.01, "highest_NQR_line_MHz": 1.19}, "O12": {"Vzz_1e21_V_per_m2": 8.35, "asymmetry": 0.53, "isotope": "17O", "quadrupole_coupling_size_MHz": 5.17, "highest_NQR_line_MHz": 1.48}, "O13": {"Vzz_1e21_V_per_m2": -7.69, "asymmetry": 0.73, "isotope": "17O", "quadrupole_coupling_size_MHz": 4.76, "highest_NQR_line_MHz": 1.32}, "O14": {"Vzz_1e21_V_per_m2": -8.62, "asymmetry": 0.61, "isotope": "17O", "quadrupole_coupling_size_MHz": 5.34, "highest_NQR_line_MHz": 1.51}, "O15": {"Vzz_1e21_V_per_m2": -7.86, "asymmetry": 0.72, "isotope": "17O", "quadrupole_coupling_size_MHz": 4.87, "highest_NQR_line_MHz": 1.35}, "O16": {"Vzz_1e21_V_per_m2": -7.54, "asymmetry": 0.82, "isotope": "17O", "quadrupole_coupling_size_MHz": 4.67, "highest_NQR_line_MHz": 1.27}, "O17": {"Vzz_1e21_V_per_m2": -7.79, "asymmetry": 0.78, "isotope": "17O", "quadrupole_coupling_size_MHz": 4.82, "highest_NQR_line_MHz": 1.32}, "O18": {"Vzz_1e21_V_per_m2": -8.81, "asymmetry": 0.61, "isotope": "17O", "quadrupole_coupling_size_MHz": 5.45, "highest_NQR_line_MHz": 1.54}}}, "ground_state": {"method": "r²SCAN+U", "program": "our DFT code", "energy_above_hull_meV_per_atom": 44, "magnetic_order": "ferrimagnetic"}, "notes_on_the_results": {"notes": ["The gradient at Ni1, Ni2, Ni3, Ni4, Ni5, Ni6, Ni7, Ni8 and Ni9 is less sure than the known error says. In our repeats of gradients over 0.3 × 10²¹ V/m² that passed our other checks, our DFT code's and VASP's sizes differed by over a quarter at 17 of 48 sites of Ni and 12 of 44 of Ir, against 4% of all others.", "Where the asymmetry is near 1, Vzz's sign and axis say little.", "The remaining notes are on the crystal's structure and ground state.", "The crystal's relaxation began in space group P3m1 with 42 atoms in the primitive cell, and didn't keep that symmetry.", "The crystal lies 44 meV per atom above another structure of this formula, one from the Materials Project in space group I4_1/a.", "The electrons with a U may settle in several states, and this is the lowest that a search found in this cell."]}, "run_times": {"this_property": ["Our DFT code, r²SCAN+U single point with electric field gradients (42 atoms, 120 k-points, spin-polarised): 6.2 min on 16 vCPUs (Intel Xeon)."]}}